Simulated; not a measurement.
{"formula": "RbIrF6", "space_group": "R-3m", "property": "magnetocrystalline anisotropy and orbital moments", "method": {"name": "r²SCAN with spin–orbit coupling", "program": "dft", "known_error": "Our tests hardly cover such a crystal, and so don't give its error."}, "notes": ["In the calculated order, spins are opposed in all of the Ir–Ir pairs at 5.13 Å and in none at 6.72 Å. The real crystal's pattern can be another.", "With 4d and 5d ions we have set three insulators against measurements, whose sizes are uncertain by a factor of two or three. For SrRu₂O₆ and NaOsO₃ r²SCAN gave the measured easy axis, but a smaller size, by up to about five times, or fifteen with canting left out. For (NH₄)₂ReF₆, with rubidium standing in for its ammonium, it gave about twice the size that a powder's susceptibility suggests, and the other sign.", "The finest k-mesh has 243 points, with a smearing of 0.05 eV.", "The anisotropy is for 0 K, and includes the dipolar energy.", "The remaining notes are on the crystal's structure and ground state.", "The magnetic orders were compared without spin–orbit coupling, which is strong on Ir, and can change which is lowest.", "r²SCAN can choose the wrong magnetic order, or give one to a crystal that really has none."], "caution": "Some of these results are doubtful; see the notes after them.", "structure": {"cell": {"a": 7.763, "c": 7.515}, "sites": [["Rb", "3a", 0, 0, 0], ["Ir", "3b", 0, 0, 0.5], ["F", "18h", 0.1149, 0.8851, 0.6448]], "relaxed_in": "r²SCAN", "starting_structure": "a calculated one, made by putting other elements into a structure from the Materials Project or the Crystallography Open Database and relaxing it with the learned potential PET-OMat"}, "values": {"anisotropy_constant_MJ_per_m3": -45.9, "anisotropy_energy_meV_per_magnetic_atom": -37, "easy_plane_at_right_angles_to": "c", "direction_is_clear_of_the_known_error": null}, "ground_state": {"method": "r²SCAN", "program": "dft", "energy_above_hull_meV_per_atom": 0, "magnetic_order": "antiferromagnetic"}, "notes_on_the_results": {"notes": ["Its anisotropy is larger than any that has been measured without f electrons, so it is probably much too high.", "These values may be far off, even in sign, since it is an insulator whose Ir has 3 of one spin's d orbitals, and 1 of the other's, over 80% full. In a 4d or 5d ion with four d electrons, spin–orbit coupling may really cancel the moment.", "The anisotropy is from self-consistent runs with spin–orbit coupling, since second variation fails for it. In r²SCAN, without the coupling, the spin moments within atomic spheres are Ir ±0.91, F ±0.10 μB. Without spin–orbit coupling, and on a rough k-mesh, the gap is about 0.5 eV. With the coupling, the narrowest in the self-consistent runs is 0.46 eV.", "The spins come out lying in the plane at right angles to c. Along c they cost 37.49 meV per magnetic atom more, so K = −45.94 MJ/m³.", "No orbital moments are given, since they come from second variation, which fails for this crystal.", "The remaining notes are on the crystal's structure and ground state.", "Without a U, the gap in r²SCAN of a compound with moments on an open d shell can be several times too narrow.", "By the formula's charges, its Ir has four 5d electrons, and in an octahedron spin–orbit coupling usually leaves such an ion with no moment (J = 0). So the real crystal may well have no moments on Ir, and no order of them. In our tests K₂OsBr₆ and Ba₂YIrO₆ kept their moments even with the coupling, though both are really non-magnetic (Warzanowski et al., doi:10.1103/PhysRevB.108.125120, 2023; and Hammerath et al., arXiv:1707.06027, 2017)."]}, "run_times": {"this_property": ["r²SCAN single point with force-theorem magnetic anisotropy, stopped by an error (16 atoms, 4×4×4 k-mesh, spin-polarised): 16 s on 16 vCPUs (Intel Xeon).", "r²SCAN single point (16 atoms, 4×4×4 k-mesh, spin-polarised): 20 s on 4 vCPUs (Intel Xeon).", "pymatgen, Ewald sums of magnetic dipoles: 1 s on 4 vCPUs (AMD EPYC).", "r²SCAN+SOC single point, 4 runs (16 atoms): from 53 s (4×4×4 k-mesh) to 4.1 min (243 k-points) on 16 vCPUs (Intel Xeon), summing to 7.1 min.", "Together these used 2.0 vCPU-hours."]}}